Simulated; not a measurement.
{"formula": "ScFe2Al4", "space_group": "I4/mmm", "property": "magnetic ground state among collinear orders", "method": {"name": "r²SCAN", "program": "dft", "known_error": "On metals of V to Ni other than oxides and halides in our tests, it told rightly whether a magnet has a net moment or is an antiferromagnet in 82 of 96, made strong magnets' net moments 14% too large on average, and gave moments to 13 of 22 that have no magnetic order. Its competing phases and elements may have used any of our builds. Put on one zero, their energies agreed within 0.13 meV per atom in nine of ten, but about one magnetic run in fifty ended in another state."}, "notes": ["The moments are spins alone, and a site's is that within a sphere whose radius is about 0.4 of its atom's shortest bond.", "The polarisation is averaged over about 0.1 eV.", "Moments that are too large can reverse the polarisation's sign, as they do in iron.", "r²SCAN puts the magnetic metals Cr, Fe and Co too low in energy beside many of their compounds, so one that has been made can seem unstable, most of all where that element is among its competing phases.", "In our tests r²SCAN made most magnetic metals' net moments too large, a few by over half. A weak moment can be several times too large, and even a large one may not be real."], "caution": "Some of these results are doubtful; see the notes after them.", "values": {"magnetic_order": "ferrimagnetic", "kind_of_order_is_decided_in_this_method": false, "net_moment_μB_per_formula_unit": 0.84, "magnetisation_T": 0.094, "site_moments_μB": {"Sc": 0.29, "Fe": [2.45, -2.22], "Al": [0.07, 0.02, -0.03]}, "spin_polarisation_at_fermi_level_percent": 36, "list_of_orders": [{"order": "parallel spins", "energy_meV_per_magnetic_atom": 0}, {"order": "spins opposed in none of the Fe–Fe pairs at 2.50 Å and all at 4.55 Å", "energy_meV_per_magnetic_atom": 0.4}, {"order": "the ground state's order (spins opposed in none of the Fe–Fe pairs at 2.50 Å and half at 4.55 Å)", "energy_meV_per_magnetic_atom": 1.0}, {"order": "spins opposed in half of the Fe–Fe pairs at 2.50 Å and all at 4.55 Å", "energy_meV_per_magnetic_atom": 90}, {"order": "spins opposed in all of the Fe–Fe pairs at 2.50 Å and all at 4.55 Å", "energy_meV_per_magnetic_atom": 336}]}, "structure": {"cell": {"a": 6.446, "c": 5.011}, "sites": [["Sc", "2a", 0, 0, 0], ["Fe", "4d", 0, 0.5, 0.25], ["Al", "8h", 0.3002, 0.3002, 0]], "relaxed_in": "r²SCAN", "starting_structure": "a calculated one from the Alexandria database"}, "ground_state": {"method": "r²SCAN", "program": "dft", "energy_above_hull_meV_per_atom": 88}, "notes_on_the_results": {"notes": ["By their coarse meshes of k-points, the list's energies can be several meV off.", "The magnetic order is undecided, since the lowest states are too close to rank with confidence. One of them has opposed spins and no net moment, and the values are for another. Spins are parallel out to 2.51 Å, and opposed in half of the Fe–Fe pairs at 4.56 Å and in none at 5.01 Å.", "This is the lowest state found from 16 collinear starts. The list's distances and energies, per Fe, are from rougher runs with fewer k-points, on the structure relaxed from parallel spins. With the two compared states relaxed and with the full k-points, this state lies 6.9 meV per Fe below parallel spins. The list leaves out further states, from +115 up.", "In its magnetic order, a distortion shifts atoms by up to 0.03 Å, which is averaged out in the structure that is given."]}}